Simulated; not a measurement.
{"formula": "Ba2Fe7O18", "space_group": "P-1", "property": "a calculation that gave no result", "of": {"calculation": "an absorption spectrum", "settings": {"gap": "HSE06", "wavelength": 589, "thickness": 500}}, "method": {"name": "an absorption spectrum, for the crystal as relaxed in r²SCAN+U (U = 2.5 eV on Fe)", "program": "dft"}, "notes": ["Those differ slightly, which adds to the error of any difference between the runs, and can by itself fail a check.", "The remaining notes are on the crystal's structure and ground state.", "In our tests on oxides, the gap in r²SCAN with a U missed measured ones by 0.5 eV on average, and was about as often too wide as too narrow.", "r²SCAN+U can choose the wrong magnetic order, or give one to a crystal that really has none."], "structure": {"cell": {"a": 6.666, "b": 6.906, "c": 7.205, "alpha": 94.31, "beta": 92.37, "gamma": 115.61}, "sites": [["Ba", "2i", 0.3157, 0.6893, 0.1323], ["Fe", "1a", 0, 0, 0], ["Fe", "2i", 0.1759, 0.8645, 0.6733], ["Fe", "2i", 0.1824, 0.3836, 0.6909], ["Fe", "2i", 0.4022, 0.2789, 0.3815], ["O", "2i", 0.0877, 0.7728, 0.4341], ["O", "2i", 0.0902, 0.2814, 0.9036], ["O", "2i", 0.1, 0.597, 0.7618], ["O", "2i", 0.1271, 0.15, 0.2532], ["O", "2i", 0.251, 0.9893, 0.9231], ["O", "2i", 0.2882, 0.1741, 0.6111], ["O", "2i", 0.3222, 0.512, 0.4806], ["O", "2i", 0.4682, 0.5602, 0.8061], ["O", "2i", 0.4966, 0.9074, 0.6652]], "relaxed_in": "r²SCAN+U (U = 2.5 eV on Fe)", "starting_structure": "a guess, made by putting other elements into another crystal's structure, and relaxing or resizing it with learned potentials"}, "ground_state": {"method": "r²SCAN+U", "program": "dft", "energy_above_hull_meV_per_atom": 142, "magnetic_order": "antiferromagnetic"}, "notes_on_the_results": {"notes": ["It was stopped before it finished."]}, "run_times": {"this_calculation": ["HSE06 single point with band energies, 2 runs (54 atoms, 12 k-points, bands at 7 k-points, spin-polarised): 2.5 to 2.8 min each on 32 vCPUs (AMD EPYC).", "PBEsol+U single point, 6 runs (54 atoms, 8 k-points, spin-polarised): 13 to 24 s each on 16 vCPUs (AMD EPYC), summing to 1.7 min.", "PBEsol+U search for the lowest filling of the orbitals (54 atoms, 8 k-points, spin-polarised, light settings): 24 s on 16 vCPUs (AMD EPYC).", "HSE06 single point with band energies (54 atoms, 12 k-points, bands at 7 k-points, spin-polarised): 27 min on 32 vCPUs (AMD EPYC).", "r²SCAN+U single point with independent-particle optics, unfinished (54 atoms, 192 k-points, 228 empty bands, spin-polarised): 5.0 h on 32 vCPUs (AMD EPYC).", "Together these used 178 vCPU-hours."]}}